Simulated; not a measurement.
{"material": "amorphous Si₆₃Al₂₁P₁₆ oxide", "family": "silicate glasses and oxynitrides", "design": {"base": "Si", "second": "P", "second_percent": 16, "third": "Al", "third_percent": 21, "fourth": null, "fourth_percent": 0, "nitrogen": 0}, "nominal_atomic_percent": {"Al": 7.06, "O": 66.39, "P": 5.38, "Si": 21.18}, "method": "One cell of this glass, which learned potentials quenched from the melt and DFT then relaxed. One cell's values scatter about the glass's. Springs kept the hot anions from pairing. So fast a quench leaves more disorder than a real glass has, and the composition may really crystallise or unmix. VASP then calculated the cells in r²SCAN+rVV10 at one k-point, without spin. A cell counts as relaxed if no force is over 0.15 eV/Å. A learned potential proposes how the ions follow a strain or a field, and directions in which it slides are pinned. That can leave one cell's modulus a fifth too high. The moduli are Voigt's averages, an upper bound. Neighbours are counted within 1.32 times the cation's usual distance to its three nearest anions, and their means are over the cations. The mean bond length averages each kind of bond's median. The formation energy is from the elements' crystals and molecules, whose runs had their own cutoff and k-meshes, with no correction. The electrons' responses are plain r²SCAN's. The spectrum is of independent electrons on a finer mesh, with the empty bands raised by HSE06's shift. Tauc's line is fitted where α is 30,000 to 200,000 per cm, and no gap is given where it ends well below the cells' lowest transitions. The index is at 633 nm, from ε∞ in a finite field, with that spectrum's dispersion.", "check_against_measurements": {"summary": "Against measurements on dense films and bulk glasses of oxides and oxynitrides, this method's mean error, and its root-mean-square error in a change, were: density 1% low and 5% (45 cases); Young's modulus 18% low and 21% (29 cases); index 1% high and 3% (34 cases); dielectric constant κ 3% low and 37% (76 cases); Tauc gap 13% low and 23% (31 cases, and 1 with no value). Over amorphous materials of all sorts, they were 1% high and 2% for 50 bond lengths, and 1% high and 13% for 53 coordination numbers. No formation energy or thermal conductivity was compared.", "properties": {"density": {"bar": "met", "least_change_taken_as_resolved": "12%"}, "Young's modulus": {"bar": "missed, with an error in a change of 21% (23% among films), against a bar of 11% and 64% for predicting no change", "least_change_taken_as_resolved": "26%"}, "refractive index": {"bar": "missed, with an error in a change of 4.1% among films, against a bar of 3.5% and 19% for predicting no change", "least_change_taken_as_resolved": "7%"}, "dielectric constant κ": {"bar": "missed, with an error in a change of 37% (45% among films), against a bar of 15% and 90% for predicting no change", "least_change_taken_as_resolved": "57%"}, "Tauc gap": {"bar": "missed, with an error in a change of 23%, against a bar of 9% and 39% for predicting no change", "least_change_taken_as_resolved": "26%"}, "mean bond length": {"bar": "missed, with an error in a change of 2.7% among films, against a bar of 2% and 22% for predicting no change", "least_change_taken_as_resolved": "4%"}, "mean coordination number": {"bar": "missed, with an error in a change of 13% (15% among films), against a bar of 10% and 69% for predicting no change", "least_change_taken_as_resolved": "17%"}}}, "atoms_in_the_cell": {"Al": 7, "O": 65, "P": 5, "Si": 21}, "density_g_per_cm3": 2.392, "youngs_modulus_gpa": 71.325, "mean_coordination": 4.061, "mean_bond_length_angstrom": 1.641, "formation_energy_ev_per_atom": -2.881, "bulk_modulus_gpa": 46.727, "shear_modulus_gpa": 28.631, "failures": [], "structure_from_the_learned_potential": {"cubic_cell_side_angstrom": 11.09, "positions_angstrom": {"Al": [[10.953, 2.978, 4.132], [2.792, 9.63, 9.903], [7.619, 10.063, 6.759], [7.053, 3.783, 6.48], [0.191, 0.191, 5.799], [10.444, 7.375, 1.82], [1.951, 1.107, 8.39]], "O": [[0.638, 10.338, 4.468], [8.163, 8.831, 5.584], [10.142, 11.062, 1.317], [0.377, 3.872, 10.272], [0.403, 1.568, 9.126], [2.417, 6.9, 7.879], [9.599, 8.504, 0.763], [5.006, 0.252, 2.356], [0.477, 6.179, 9.287], [11.034, 6.058, 0.791], [3.154, 4.941, 9.785], [3.533, 2.134, 1.39], [10.507, 10.106, 9.926], [10.411, 4.58, 4.338], [7.45, 3.858, 1.227], [5.825, 2.04, 0.378], [4.406, 7.291, 5.955], [4.497, 9.138, 1.174], [8.36, 0.449, 6.261], [6.276, 2.231, 6.84], [0.304, 8.301, 8.16], [9.722, 3.103, 8.654], [7.505, 3.163, 9.789], [5.806, 2.667, 2.925], [5.105, 6.122, 8.352], [1.679, 10.477, 8.725], [9.908, 2.115, 11.005], [4.559, 7.024, 10.753], [1.881, 8.14, 10.07], [8.096, 1.306, 3.867], [2.74, 2.19, 9.853], [0.542, 8.309, 2.676], [4.214, 6.973, 3.367], [1.447, 3.09, 4.853], [10.607, 10.565, 7.223], [6.814, 7.192, 6.728], [9.228, 5.237, 10.014], [4.153, 9.426, 8.86], [10.641, 2.372, 2.548], [5.576, 4.654, 10.622], [5.706, 5.143, 2.697], [6.731, 7.242, 4.197], [3.058, 10.995, 10.949], [6.145, 10.972, 9.402], [5.884, 10.204, 6.895], [7.886, 4.426, 3.754], [1.14, 1.457, 0.737], [2.554, 10.08, 2.668], [6.526, 8.702, 10.428], [9.299, 6.544, 2.834], [3.779, 2.473, 5.918], [7.825, 4.735, 7.728], [10.292, 1.568, 5.174], [2.042, 3.24, 7.701], [2.314, 8.343, 4.658], [6.328, 7.428, 1.651], [4.096, 0.821, 7.897], [7.964, 9.544, 8.494], [8.148, 10.519, 10.831], [4.514, 3.327, 8.339], [8.445, 2.944, 5.808], [8.726, 6.346, 5.35], [4.661, 9.326, 3.985], [5.749, 4.91, 6.034], [1.589, 1.107, 6.594]], "P": [[7.636, 7.418, 5.445], [1.388, 7.344, 8.81], [7.223, 9.925, 9.769], [10.668, 2.633, 9.766], [8.632, 1.541, 5.212]], "Si": [[5.402, 6.294, 6.773], [6.556, 3.428, 11.036], [6.782, 3.955, 2.699], [10.786, 5.426, 10.481], [2.648, 1.381, 0.278], [10.715, 1.477, 1.269], [0.124, 9.874, 8.506], [4.761, 2.211, 7.178], [9.673, 9.97, 0.219], [3.872, 7.991, 4.596], [8.499, 4.175, 9.019], [5.074, 1.757, 1.809], [9.158, 5.454, 3.965], [3.059, 3.575, 8.97], [5.749, 6.696, 2.976], [5.034, 10.546, 8.186], [4.165, 9.979, 2.561], [2.189, 2.587, 6.122], [1.428, 9.252, 3.592], [4.63, 5.704, 9.83], [5.473, 8.083, 0.459]]}}, "structure_relaxed_by_dft": {"cubic_cell_side_angstrom": 11.107, "positions_angstrom": {"Al": [[10.973, 2.984, 4.134], [2.796, 9.652, 9.91], [7.619, 10.083, 6.761], [7.062, 3.769, 6.503], [0.192, 0.201, 5.81], [10.451, 7.39, 1.82], [1.958, 1.124, 8.403]], "O": [[0.655, 10.36, 4.485], [8.161, 8.837, 5.602], [10.147, 11.082, 1.314], [0.377, 3.891, 10.277], [0.415, 1.589, 9.146], [2.403, 6.9, 7.892], [9.613, 8.518, 0.758], [5.001, 0.257, 2.367], [0.463, 6.218, 9.308], [11.044, 6.074, 0.794], [3.164, 4.945, 9.809], [3.527, 2.131, 1.404], [10.522, 10.129, 9.941], [10.426, 4.586, 4.344], [7.462, 3.852, 1.232], [5.816, 2.047, 0.379], [4.411, 7.285, 5.957], [4.526, 9.154, 1.185], [8.358, 0.435, 6.215], [6.285, 2.221, 6.87], [0.315, 8.332, 8.172], [9.732, 3.103, 8.677], [7.516, 3.162, 9.809], [5.81, 2.675, 2.929], [5.104, 6.122, 8.359], [1.68, 10.51, 8.747], [9.933, 2.128, 11.022], [4.583, 7.04, 10.765], [1.889, 8.159, 10.076], [8.129, 1.357, 3.845], [2.746, 2.19, 9.884], [0.522, 8.33, 2.689], [4.239, 6.991, 3.363], [1.444, 3.09, 4.866], [10.621, 10.598, 7.235], [6.821, 7.184, 6.732], [9.243, 5.239, 10.028], [4.151, 9.435, 8.866], [10.672, 2.378, 2.548], [5.594, 4.664, 10.635], [5.739, 5.155, 2.7], [6.744, 7.258, 4.208], [3.069, 11.003, 10.971], [6.143, 10.984, 9.419], [5.885, 10.229, 6.905], [7.906, 4.432, 3.764], [1.136, 1.439, 0.728], [2.559, 10.08, 2.672], [6.539, 8.723, 10.439], [9.309, 6.557, 2.839], [3.785, 2.477, 5.937], [7.836, 4.73, 7.739], [10.306, 1.571, 5.174], [2.057, 3.217, 7.729], [2.319, 8.341, 4.653], [6.356, 7.438, 1.648], [4.09, 0.823, 7.92], [7.962, 9.566, 8.495], [8.159, 10.532, 10.828], [4.524, 3.324, 8.363], [8.447, 2.934, 5.823], [8.737, 6.361, 5.351], [4.666, 9.341, 4.002], [5.766, 4.9, 6.047], [1.589, 1.107, 6.605]], "P": [[7.643, 7.424, 5.456], [1.385, 7.365, 8.823], [7.227, 9.941, 9.773], [10.69, 2.646, 9.781], [8.648, 1.549, 5.201]], "Si": [[5.406, 6.288, 6.781], [6.564, 3.429, 11.056], [6.801, 3.953, 2.709], [10.799, 5.444, 10.494], [2.652, 1.372, 0.286], [10.731, 1.477, 1.267], [0.127, 9.907, 8.52], [4.767, 2.209, 7.2], [9.682, 9.988, 0.215], [3.88, 7.995, 4.6], [8.508, 4.175, 9.036], [5.074, 1.762, 1.817], [9.174, 5.464, 3.97], [3.071, 3.573, 9.003], [5.776, 6.708, 2.975], [5.031, 10.562, 8.198], [4.175, 9.991, 2.57], [2.193, 2.586, 6.131], [1.43, 9.263, 3.601], [4.641, 5.713, 9.847], [5.495, 8.097, 0.46]]}}, "run_times": ["melt and quench on the learned potential PET-MAD-S 1.6 (with VASP's single points, to correct its pressure), 6 runs (96 to 98 atoms): 5,807 to 12,824 s each on 4 vCPUs (AMD EPYC).", "r²SCAN+rVV10 relaxation in VASP, 6 runs (96 to 98 atoms): 258 to 2,753 s each on 16 vCPUs (AMD EPYC, Intel Xeon).", "r²SCAN response to a field in VASP, 4 runs (96 to 98 atoms): 1,095 to 1,918 s each on 16 vCPUs (AMD EPYC, Intel Xeon).", "r²SCAN+rVV10 force constants in VASP, 4 runs (96 to 98 atoms): 519 to 702 s each on 16 vCPUs (AMD EPYC).", "r²SCAN+rVV10 elastic constants in VASP, 6 runs (96 to 98 atoms): 699 to 1,317 s each on 16 vCPUs (AMD EPYC, Intel Xeon).", "HSE06 levels in VASP, 4 runs (96 to 98 atoms): 149 to 247 s each on 16 vCPUs (AMD EPYC, Intel Xeon).", "r²SCAN optical spectrum in VASP, 4 runs (96 to 98 atoms): 398 to 688 s each on 16 vCPUs (AMD EPYC, Intel Xeon).", "r²SCAN response to a field in VASP (again, by damped steps, as the Born charges had missed their sum rule) (98 atoms): 3,136 s on 16 vCPUs (AMD EPYC)."]}